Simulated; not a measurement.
{"material": "amorphous SiO₂/largely crystalline HfO₂ with an oxide layer of 50% Ba and 50% Mg, at 10.9×10¹⁴ cations/cm²", "family": "thinner and thicker dipole layers between amorphous silica and largely crystalline hafnia", "design": {"dopant": "Ba", "codopant": "Mg", "share": 50, "cations": 12}, "added_cations_1e14_per_cm2": {"Ba": 5.44, "Mg": 5.44}, "method": "Learned potentials made this structure. NEP89 quenched the two films, and PET-MAD relaxed them, and then, with every mass set to 25 u, melted the middle of the stack at 5000 K, held it at 3200 K for 4.5 ps, cooled it to 1400 K in 9 ps and then to 100 K, and relaxed it. r²SCAN at 500 eV (PAW, Γ point, dipole correction) then relaxed it for up to 12 steps, towards 0.12 eV/Å. Atoms tagged 0 stayed where the potentials put them, and those tagged 2 moved as one body. The undoped stacks' and crystalline oxides' values were calculated beforehand in the DFT code, with the same PAW files. A threshold shift is the vacuum step of a blank, which is the same stack with a layer of HfO₂, less this stack's. The blank's layer has as many cations as this one. What HSE06 adds to the blank is taken from a blank with eight. No cell was tested for whether bonds still join the silica to the hafnia.", "check_against_measurements": "At this dose the method failed its check. With La, Al and Y, mean shifts from the blank were 0.37 V off, where predicting no shift gives 0.29, though the three came out in the measured order. From the stack with no layer, which wasn't the check's zero, they were 0.20 V off. The measured values were interpolated or scaled from other doses, and the other elements and quantities are unchecked at this one. No measured shift was compared for Ba. Measured with Mg alone, in other stacks: −0.2 V (Ritzenthaler et al., ICICDT 2015) and −0.5 V (Sato et al., VLSI Symposium 2008), both at unknown doses.", "limits": "There is no silicon channel, gate metal or fixed charge, and the layer was put at the interface by hand. The potentials have no explicit long-range electrostatics. PET-MAD's energies favour large dipoles more than r²SCAN's do, so it probably exaggerates differences between layers. The slab's free faces can set its gap. The melt's height is fixed by an assumed volume for each oxide, which the added thickness mostly repeats.", "note": "This is one small glass. Its step scatters from glass to glass by 0.6 to 1.2 V, depending on the layer, so only the mean of many is a prediction. A state's shares are as the DFT code divides it among the atoms, and another division would give other shares.", "zero_of_the_shifts": "The blank only adds HfO₂ to HfO₂, which should shift nothing, yet its vacuum step lies 0.41 ± 0.05 V from that of the stack with no layer, for an unknown cause. So the zero of these shifts is unsure by about that much, and those from the blank were mostly more negative than the measured ones.", "threshold_shift_of_all_cells_V": {"mean": -1.386, "standard_error": 0.094, "cells": 127, "mean_from_the_stack_with_no_layer": -0.976}, "r2SCAN": {"vacuum_step_hafnia_less_silica_eV": 1.051, "slab_gap_eV": 3.121, "highest_filled_state_shares": {"Si": 0.0, "O": 0.95, "Hf": 0.04, "Mg": 0.0, "Ba": 0.0}, "lowest_empty_state_shares": {"Si": 0.28, "O": 0.69, "Hf": 0.0, "Mg": 0.0, "Ba": 0.03}, "threshold_shift_V": -2.894, "largest_force_left_eV_per_angstrom": 0.119, "dopants": {"Ba": {"effective_coordination_number": 5.22, "oxygen_bond_angstrom": 2.68, "share_of_its_oxygens_on_Si": 0.58, "share_of_its_oxygens_on_Hf": 0.39}, "Mg": {"effective_coordination_number": 4.43, "oxygen_bond_angstrom": 2.028, "share_of_its_oxygens_on_Si": 0.36, "share_of_its_oxygens_on_Hf": 0.59}}, "Si_O_Si_bridges": 43, "oxygens_on_one_Si": 10, "O_O_bonds": 0}, "structure_from_the_learned_potentials": {"cell_angstrom": [10.5, 10.5, 30.0], "elements": "Si O O O O Si O Si O O O O O O O O Si O O O O Si Si O Si Si Si Si O O O O O O O O O Si O O O Si Si O O O Si O Si Si Si Si O O Si O O O O O O O Si Si O O Si Si O Si O O Hf O O O Hf O O Hf O Hf Hf Hf O O O Hf Hf Hf O O O O O O O O O O O Hf O Hf Hf O O O Hf Hf O Hf O Hf O O O O O Hf Hf O O O O O Hf O O O O Hf Hf O Hf O O O O O O O Hf Hf O O Mg O Ba O Mg Ba Ba Ba O Ba O O O Mg O O Mg Mg O Ba O Mg", "tags": "111110011001101000000000011101110111111111001001100110110110101100000001212111111121211212121212122122221121111111212222212221112212211122221222111111111111111111111111", "positions_angstrom": [[2.704, 10.299, 11.043], [3.988, 6.124, 13.336], [5.356, 1.371, 14.839], [2.628, 8.805, 11.688], [4.072, 0.196, 10.25], [8.188, 0.898, 6.77], [1.486, 5.811, 5.122], [2.035, 4.149, 10.663], [1.624, 5.476, 9.738], [5.612, 6.841, 7.118], [10.018, 4.666, 8.381], [8.477, 3.705, 10.348], [1.921, 9.359, 14.39], [2.063, 1.444, 7.742], [8.793, 9.005, 10.338], [3.98, 1.221, 5.793], [5.26, 0.381, 6.364], [0.76, 6.857, 7.437], [5.217, 0.581, 7.964], [10.128, 4.132, 5.874], [8.543, 2.496, 7.097], [6.962, 6.324, 7.917], [1.515, 7.2, 6.031], [6.756, 0.891, 5.958], [4.861, 9.972, 9.072], [2.94, 9.458, 13.193], [9.792, 2.627, 10.49], [5.947, 2.668, 14.127], [9.312, 0.175, 5.796], [4.409, 8.83, 13.573], [6.971, 5.323, 11.96], [4.002, 7.449, 15.725], [3.102, 7.544, 6.244], [9.115, 0.231, 13.901], [3.182, 3.252, 10.067], [2.919, 0.506, 12.517], [6.275, 9.473, 9.705], [7.308, 6.373, 13.242], [1.506, 0.021, 10.029], [10.282, 1.71, 9.198], [6.807, 5.516, 9.364], [3.544, 4.543, 13.435], [1.259, 4.335, 5.835], [4.125, 8.691, 8.379], [0.567, 3.471, 10.984], [7.865, 5.227, 7.051], [2.407, 1.551, 6.111], [7.089, 1.987, 13.066], [9.039, 7.877, 11.506], [0.943, 5.465, 8.258], [9.067, 4.085, 7.13], [7.763, 9.157, 9.096], [2.853, 4.32, 14.852], [0.387, 9.993, 7.661], [8.775, 1.692, 13.216], [9.36, 2.883, 14.076], [1.448, 0.438, 5.415], [9.273, 1.623, 11.641], [10.271, 8.083, 12.471], [7.754, 7.709, 8.35], [9.051, 6.372, 10.755], [8.077, 10.421, 8.116], [7.896, 5.238, 10.592], [4.561, 7.322, 14.255], [0.643, 8.482, 5.478], [5.111, 9.277, 6.039], [0.287, 9.986, 6.038], [4.492, 8.036, 6.922], [2.027, 2.975, 5.378], [0.948, 0.635, 8.662], [1.867, 4.512, 7.338], [8.421, 5.743, 14.15], [8.414, 9.731, 23.34], [6.22, 1.072, 19.007], [4.534, 9.724, 24.826], [5.97, 2.75, 20.88], [10.051, 0.961, 20.741], [3.195, 7.969, 19.293], [8.696, 2.646, 21.182], [2.06, 6.192, 19.335], [8.479, 9.421, 16.751], [4.541, 8.034, 20.812], [0.58, 0.97, 24.437], [2.135, 9.829, 19.346], [7.299, 0.982, 23.057], [5.819, 6.484, 20.45], [0.357, 7.681, 18.787], [5.831, 0.977, 24.45], [7.535, 6.111, 19.472], [3.171, 6.216, 23.346], [3.391, 6.171, 21.214], [1.725, 9.718, 24.864], [3.377, 9.788, 21.213], [4.534, 6.219, 24.828], [3.436, 4.527, 19.208], [1.726, 6.215, 24.865], [0.798, 4.42, 19.004], [6.979, 6.231, 24.878], [1.729, 2.716, 24.864], [6.219, 4.472, 19.028], [4.584, 4.475, 22.862], [0.582, 7.968, 24.441], [4.58, 0.972, 22.865], [0.581, 4.468, 24.44], [2.163, 2.728, 19.396], [3.466, 0.946, 19.17], [4.537, 2.727, 24.819], [2.244, 6.121, 17.324], [7.483, 2.643, 19.303], [9.876, 8.001, 20.695], [3.467, 2.744, 21.115], [4.907, 0.967, 20.62], [1.991, 9.595, 17.39], [10.185, 4.425, 20.846], [9.827, 0.982, 22.853], [8.791, 0.968, 19.191], [9.831, 7.976, 22.857], [4.584, 7.967, 22.868], [9.784, 9.731, 24.811], [5.83, 4.478, 24.452], [8.417, 6.231, 23.346], [0.649, 6.255, 20.884], [7.302, 7.979, 23.06], [6.98, 2.729, 24.872], [6.976, 9.729, 24.87], [8.697, 9.758, 21.245], [4.814, 4.456, 20.684], [5.824, 9.541, 20.521], [2.053, 0.968, 23.049], [9.785, 6.226, 24.819], [8.732, 4.48, 19.498], [8.415, 2.732, 23.342], [3.17, 9.718, 23.347], [0.658, 9.594, 20.731], [9.433, 7.812, 17.286], [0.921, 1.051, 19.146], [9.828, 4.479, 22.856], [2.057, 7.966, 23.056], [7.301, 4.484, 23.062], [2.053, 4.467, 23.051], [0.764, 2.732, 20.979], [9.787, 2.727, 24.813], [5.832, 7.975, 24.455], [3.169, 2.719, 23.342], [2.464, 4.551, 12.203], [7.692, 7.791, 12.464], [8.452, 4.077, 15.386], [0.12, 7.796, 15.657], [0.359, 5.561, 13.757], [8.274, 3.032, 17.39], [9.57, 4.531, 17.76], [3.528, 0.876, 16.47], [6.892, 9.757, 14.771], [9.981, 1.205, 16.866], [8.285, 6.163, 17.483], [4.855, 5.096, 16.879], [6.158, 6.982, 14.255], [8.598, 6.289, 21.222], [6.486, 3.824, 15.076], [7.494, 9.948, 19.549], [10.349, 4.525, 16.033], [8.301, 8.066, 19.266], [1.685, 4.399, 16.532], [10.461, 9.111, 14.128], [4.765, 3.449, 13.132], [5.434, 2.701, 10.634], [2.239, 2.75, 17.356], [2.09, 7.904, 16.384]]}, "structure_after_r2SCAN": {"cell_angstrom": [10.5, 10.5, 30.0], "elements": "Si O O O O Si O Si O O O O O O O O Si O O O O Si Si O Si Si Si Si O O O O O O O O O Si O O O Si Si O O O Si O Si Si Si Si O O Si O O O O O O O Si Si O O Si Si O Si O O Hf O O O Hf O O Hf O Hf Hf Hf O O O Hf Hf Hf O O O O O O O O O O O Hf O Hf Hf O O O Hf Hf O Hf O Hf O O O O O Hf Hf O O O O O Hf O O O O Hf Hf O Hf O O O O O O O Hf Hf O O Mg O Ba O Mg Ba Ba Ba O Ba O O O Mg O O Mg Mg O Ba O Mg", "tags": "111110011001101000000000011101110111111111001001100110110110101100000001212111111121211212121212122122221121111111212222212221112212211122221222111111111111111111111111", "positions_angstrom": [[2.697, 10.163, 10.994], [4.021, 5.92, 13.261], [5.278, 1.123, 14.592], [2.73, 8.596, 11.428], [4.042, 0.197, 10.232], [8.188, 0.898, 6.77], [1.486, 5.811, 5.122], [1.936, 4.145, 10.656], [1.602, 5.501, 9.732], [5.612, 6.841, 7.118], [10.018, 4.666, 8.381], [8.396, 3.626, 10.185], [1.888, 8.716, 14.138], [2.063, 1.444, 7.742], [8.767, 8.963, 10.337], [3.98, 1.221, 5.793], [5.26, 0.381, 6.364], [0.76, 6.857, 7.437], [5.217, 0.581, 7.964], [10.128, 4.132, 5.874], [8.543, 2.496, 7.097], [6.962, 6.324, 7.917], [1.515, 7.2, 6.031], [6.756, 0.891, 5.958], [4.861, 9.972, 9.072], [2.937, 9.078, 13.024], [9.727, 2.598, 10.42], [5.817, 2.468, 13.932], [9.312, 0.175, 5.796], [4.442, 8.56, 13.397], [6.91, 5.173, 11.854], [4.055, 7.317, 15.655], [3.102, 7.544, 6.244], [8.918, -0.067, 13.551], [3.057, 3.237, 10.025], [2.787, 0.19, 12.54], [6.268, 9.47, 9.696], [7.307, 6.174, 13.154], [1.488, 0.008, 10.022], [10.263, 1.69, 9.138], [6.734, 5.484, 9.309], [3.439, 4.391, 13.389], [1.259, 4.335, 5.835], [4.125, 8.691, 8.379], [0.451, 3.496, 10.902], [7.865, 5.227, 7.051], [2.407, 1.551, 6.111], [6.957, 1.88, 12.807], [9.004, 7.756, 11.431], [0.943, 5.465, 8.258], [9.067, 4.085, 7.13], [7.756, 9.154, 9.101], [2.757, 4.245, 14.812], [0.387, 9.993, 7.661], [8.605, 1.47, 13.081], [9.132, 2.448, 14.199], [1.448, 0.438, 5.415], [9.228, 1.595, 11.559], [10.274, 7.94, 12.336], [7.754, 7.709, 8.35], [8.987, 6.289, 10.621], [8.077, 10.421, 8.116], [7.844, 5.152, 10.506], [4.591, 7.107, 14.188], [0.643, 8.482, 5.478], [5.111, 9.277, 6.039], [0.287, 9.986, 6.038], [4.492, 8.036, 6.922], [2.027, 2.975, 5.378], [0.948, 0.635, 8.662], [1.867, 4.512, 7.338], [8.452, 5.475, 13.961], [8.26, 9.9, 23.224], [5.968, 1.291, 18.822], [4.38, 9.893, 24.71], [5.826, 2.899, 20.776], [9.897, 1.134, 20.631], [3.07, 8.093, 19.137], [8.55, 2.832, 21.065], [1.965, 6.316, 19.195], [8.241, 9.608, 16.75], [4.382, 8.193, 20.699], [0.426, 1.138, 24.321], [1.91, 9.902, 19.202], [7.145, 1.151, 22.941], [5.69, 6.646, 20.361], [0.288, 8.208, 18.688], [5.677, 1.146, 24.335], [7.407, 6.268, 19.384], [3.018, 6.384, 23.23], [3.238, 6.349, 21.098], [1.571, 9.886, 24.749], [3.204, 9.883, 21.101], [4.38, 6.388, 24.712], [3.315, 4.727, 19.121], [1.572, 6.383, 24.749], [0.68, 4.497, 18.837], [6.825, 6.4, 24.763], [1.575, 2.885, 24.748], [6.082, 4.636, 18.938], [4.43, 4.643, 22.747], [0.428, 8.136, 24.326], [4.426, 1.141, 22.749], [0.427, 4.636, 24.325], [2.056, 2.83, 19.323], [3.26, 1.04, 19.204], [4.383, 2.895, 24.704], [1.983, 6.261, 17.16], [7.322, 2.804, 19.204], [9.732, 8.224, 20.616], [3.327, 2.93, 21.004], [4.747, 1.114, 20.556], [2.071, 9.809, 17.183], [10.035, 4.566, 20.72], [9.673, 1.15, 22.737], [8.601, 1.138, 19.089], [9.677, 8.145, 22.742], [4.43, 8.136, 22.752], [9.63, 9.9, 24.695], [5.676, 4.646, 24.337], [8.263, 6.399, 23.23], [0.478, 6.431, 20.615], [7.148, 8.148, 22.944], [6.826, 2.897, 24.757], [6.822, 9.897, 24.754], [8.522, 9.933, 21.121], [4.687, 4.638, 20.598], [5.658, 9.715, 20.344], [1.899, 1.136, 22.933], [9.631, 6.394, 24.703], [8.592, 4.624, 19.364], [8.261, 2.9, 23.226], [3.016, 9.887, 23.232], [0.509, 9.814, 20.714], [9.293, 8.06, 17.269], [0.752, 1.19, 18.986], [9.674, 4.648, 22.741], [1.903, 8.135, 22.94], [7.148, 4.653, 22.946], [1.899, 4.636, 22.935], [0.614, 2.878, 20.872], [9.633, 2.896, 24.697], [5.679, 8.143, 24.339], [3.016, 2.888, 23.227], [2.317, 4.504, 12.2], [7.68, 7.61, 12.403], [8.319, 3.88, 15.262], [-0.12, 7.978, 15.592], [0.437, 5.763, 13.946], [8.06, 3.176, 17.259], [9.395, 4.661, 17.605], [3.958, 0.974, 16.764], [6.807, 9.543, 14.663], [9.852, 1.321, 16.735], [8.252, 6.35, 17.404], [4.707, 4.918, 16.789], [6.188, 6.752, 14.2], [8.467, 6.439, 21.107], [6.341, 3.63, 14.881], [7.346, 10.102, 19.413], [10.258, 4.346, 15.936], [8.165, 8.22, 19.192], [1.569, 4.394, 16.562], [10.384, 9.063, 13.931], [4.583, 3.243, 12.996], [5.355, 2.768, 10.527], [2.487, 2.896, 17.337], [2.055, 8.056, 16.24]]}, "run_times": ["melt and quench of 2 cells with the learned potential PET-MAD, 64 runs (168 atoms): 2,081 to 5,093 s each on 4 vCPUs (AMD EPYC, Intel Xeon).", "r²SCAN relaxation, 127 runs (168 atoms): 87 to 958 s each on 16 vCPUs (AMD EPYC, Intel Xeon).", "HSE06 single point, 4 runs (168 atoms): 447 to 773 s each on 16 vCPUs (AMD EPYC, Intel Xeon)."]}